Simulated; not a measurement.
{"material": "amorphous Sr₃₇Al₃₃Si₃₀ oxide", "nominal_atomic_percent": {"Al": 13.39, "O": 59.43, "Si": 12.17, "Sr": 15.01}, "how_its_cells_were_made": "The learned potential PET-MAD-S 1.6 cooled 6 melts of about 100 atoms (starting temperature 3800 to 4300 K) at 84 to 94 K/ps, with its pressure corrected to DFT's, to 45% of their starting temperature, and then to 300 K in a few ps. VASP, in r²SCAN+rVV10 without spin, then relaxed each glass's atoms and volume at 0 K. Springs kept the hot anions from pairing. So fast a quench leaves more disorder than a real glass has, and the composition may really crystallise or unmix.", "cell": "Number 6 of 6. One cell's values scatter about the glass's.", "atoms_in_the_cell": {"Al": 12, "O": 57, "Si": 12, "Sr": 15}, "structure": {"method": "A learned potential's quench, last relaxed in r²SCAN+rVV10 by our DFT code.", "cubic_cell_side_angstrom": 11.221, "positions_angstrom": {"Al": [[6.89, 1.0, 2.4], [7.78, 3.14, 8.32], [4.53, 10.09, 2.26], [5.35, 10.03, 10.68], [6.22, 10.43, 4.51], [4.11, 0.91, 8.44], [8.39, 5.54, 5.79], [1.52, 11.1, 6.78], [4.97, 7.57, 8.68], [8.87, 4.66, 10.76], [10.61, 9.8, 0.03], [11.02, 7.0, 10.56]], "O": [[9.65, 6.06, 9.98], [1.03, 6.55, 7.56], [9.67, 11.16, 10.52], [10.44, 5.61, 3.28], [0.91, 10.12, 0.8], [8.03, 1.05, 1.09], [5.17, 9.31, 3.71], [2.85, 10.39, 2.61], [9.2, 9.71, 1.18], [6.17, 3.58, 9.11], [6.9, 2.65, 2.98], [2.1, 4.87, 1.29], [7.16, 10.25, 10.86], [10.33, 9.23, 5.02], [1.32, 3.56, 4.52], [4.36, 6.14, 1.92], [1.61, 9.72, 5.66], [7.53, 10.98, 3.54], [3.08, 11.02, 7.57], [10.5, 8.58, 10.03], [10.88, 2.75, 6.62], [1.49, 6.81, 10.15], [7.55, 7.11, 5.4], [5.12, 0.48, 5.03], [7.8, 4.55, 7.19], [2.12, 3.57, 6.96], [3.0, 5.09, 8.73], [4.55, 4.36, 11.14], [4.19, 3.46, 2.23], [5.66, 8.95, 9.36], [7.75, 4.53, 4.49], [7.16, 5.04, 11.12], [1.23, 8.06, 3.7], [3.29, 7.64, 8.33], [1.62, 1.34, 1.81], [4.75, 0.27, 9.95], [6.75, 9.63, 6.0], [9.95, 6.13, 6.17], [5.26, 0.47, 1.97], [10.95, 7.0, 1.08], [0.43, 10.67, 3.36], [5.55, 1.24, 7.45], [8.05, 8.35, 7.84], [8.38, 1.55, 7.89], [5.58, 7.48, 7.0], [9.4, 2.43, 3.97], [11.19, 10.97, 7.53], [8.41, 6.78, 1.84], [4.8, 3.03, 5.6], [4.57, 9.22, 0.76], [3.33, 2.4, 9.01], [5.61, 6.13, 9.4], [7.26, 2.02, 5.48], [0.92, 3.46, 9.37], [8.99, 3.45, 9.57], [1.62, 1.26, 5.68], [9.67, 4.58, 1.07]], "Si": [[5.83, 4.73, 10.21], [3.69, 4.76, 1.42], [7.92, 2.93, 4.23], [2.29, 3.58, 8.6], [8.44, 10.93, 0.37], [5.68, 1.75, 5.91], [1.44, 10.98, 2.1], [2.16, 6.53, 8.7], [1.1, 2.79, 5.92], [0.61, 9.37, 4.39], [9.86, 6.03, 1.87], [7.06, 8.1, 6.58]], "Sr": [[3.73, 1.9, 0.34], [2.29, 7.51, 1.47], [7.22, 10.82, 8.37], [3.33, 1.96, 3.84], [0.07, 3.3, 2.44], [10.53, 8.45, 7.4], [8.67, 8.66, 3.39], [6.53, 5.1, 2.39], [9.65, 0.78, 5.69], [10.49, 4.77, 7.99], [0.75, 5.99, 4.96], [10.58, 1.58, 9.01], [5.22, 4.81, 7.08], [7.81, 7.72, 10.45], [3.89, 9.2, 6.01]]}}, "density": {"method": "The volume that VASP's r²SCAN+rVV10 gave after the learned potential's quench.", "known_error": "It was 4% from the measured density (root mean square) in 45 oxide glasses and dense films.", "g_per_cm3": 3.39}, "thermal_conductivity": {"method": "Calculated by the harmonic theory of Allen and Feldman, in r²SCAN+rVV10 without spin, by our plane-wave PAW DFT code. That relaxed the cell's atoms again at its volume, to 0.003 eV/Å, and found its force constants by perturbation theory, at 500 eV and Γ. They were interpolated to 4×4×4 wavevectors, with the long-ranged forces of the Born charges. A mode's diffusivity sums its couplings to the others by the heat flux, and we gave that sum's delta function a Gaussian's standard deviation of 1.3 meV, which is four spacings of the lower half of the modes. The modes have Bose–Einstein statistics, and the structure is frozen at every temperature. Anharmonicity, the long free paths of sound waves, any electrons' heat and a film's interfaces are left out.", "known_error": "It usually reads low, and it failed its check on films. For about 55 bulk oxide glasses at room temperature, it gave a median 0.8 of the measured value, and 0.65 to 1.1 for eight in ten. About a quarter of those were measured as diffusivities, which we multiplied by our own heat capacities. For 19 oxide and nitride films the median was 0.8 too, but that range was 0.5 to 1.6, and it predicted the changes between one laboratory's films no better than assuming none. In–Zn and In–Ga–Zn oxides read 0.45 to 0.75, and no oxide of Hf or Zr could be checked. Other temperatures are nearly unchecked, and the cold values can be much lower still, as Si₃N₄'s was at 100 K.", "cautions": ["Some of these results are doubtful; see the notes after them."], "at_300_k_w_per_m_k": 0.674, "along_x_y_and_z_at_300_k_w_per_m_k": [0.733, 0.622, 0.666], "by_temperature_w_per_m_k": {"100 K": 0.39, "150 K": 0.506, "200 K": 0.582, "250 K": 0.635, "300 K": 0.674, "400 K": 0.725, "500 K": 0.756, "600 K": 0.776}, "notes_on_the_results": {"cautions": ["In this cell, some interpolated modes away from Γ are imaginary, and are left out."]}}, "dielectric_response": {"method": "Perturbation theory in r²SCAN+rVV10 by our DFT code, on a shifted 2×2×2 mesh, with the ions' part from the harmonic modes at Γ. One soft mode can dominate that part in a cell.", "known_error": "These weren't themselves checked against measurements. In 356 oxide cells both constants were a median 2% above those of a method in VASP, whose static constant erred by about 25% against measured oxides. That one was 1.6 to 1.8 times too high for five of nine films with much La or Zr, and only 0.4 to 0.6 of the four highest measured constants, those of Nb₂O₅, SrTa₂O₆, LaLuO₃ and a bismuth borate.", "electronic_dielectric_constant": 2.63, "static_dielectric_constant": 8.58, "mean_born_charges_e": {"Al": 2.52, "O": -1.78, "Si": 2.92, "Sr": 2.41}}, "run_times": ["r²SCAN+rVV10 relaxation, perturbation theory with a field and Allen–Feldman sums in our DFT code (96 atoms): 419 s on 16 vCPUs (AMD EPYC)."]}